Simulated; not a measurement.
{"formula": "Yb3P2S8", "space_group": "P-3m1", "property": "relaxed structure and formation energy", "method": {"name": "r²SCAN+rVV10", "program": "dft", "known_error": "On compounds with a large volume per atom in our tests, it missed measured formation enthalpies by 0.06 eV per atom and volumes by 1.7% on average. Its competing phases and elements may have used any of our builds. Put on one zero, their energies agreed within 0.13 meV per atom in nine of ten, but about one magnetic run in fifty ended in another state."}, "notes": ["A learned potential took the relaxation's first steps, and DFT finished it. No distortion of lower symmetry was looked for, except any that an order of spins or orbitals brings, so the crystal may be unstable against one.", "The values with spin–orbit coupling rest on a further run, with no atom moved. All the others leave it out.", "The hull is built from a list of measured and predicted phases of these elements, in the same method. Most of those were relaxed by a learned potential and then loosely by DFT, which in a few left the potential's cell as it was.", "A label such as S1 counts that element's sites, in the structure's order.", "The formation energy is relative to fcc Yb, black P (measured enthalpies usually start from red P or else from white P, which lies higher) and orthorhombic S₈.", "Our list of phases has no other structure of this formula, so none was compared.", "r²SCAN binds trivalent Yb too weakly, by about 0.6 eV for each Yb atom beyond its usual error, and divalent YbCl₂ by 0.4, in our tests against measurement."], "caution": "Some of these results are doubtful; see the notes after them.", "structure": {"cell": {"a": 8.186, "c": 5.94}, "sites": [["Yb", "3e", 0.5, 0, 0], ["P", "2d", "1/3", "2/3", 0.3929], ["S", "2d", "1/3", "2/3", 0.7522], ["S", "6i", 0.1953, 0.8047, 0.2853]], "relaxed_in": "r²SCAN+rVV10", "before_relaxation": {"source": "a calculated one from the Open Quantum Materials Database", "space_group": "P-3m1", "cell": {"a": 8.519, "c": 5.886}, "sites": [["Yb", "3e", 0.5, 0, 0], ["P", "2d", "1/3", "2/3", 0.3923], ["S", "2d", "1/3", "2/3", 0.7468], ["S", "6i", 0.2008, 0.7992, 0.2843]]}}, "values": {"formation_energy_eV_per_atom": -1.273, "energy_above_hull_meV_per_atom": 101, "cohesive_energy_eV_per_atom": 4.23, "band_gap_eV": 0.0, "states_at_fermi_level_per_eV_per_atom": null, "unenhanced_sommerfeld_coefficient_mJ_per_K2_per_mol_of_atoms": null, "density_g_per_cm3": 4.04, "volume_Å3_per_atom": 26.51, "magnetic_order": "none", "formation_energy_with_spin_orbit_eV_per_atom": -1.268, "band_gap_with_spin_orbit_eV": 0.0, "states_at_fermi_level_with_spin_orbit_per_eV_per_atom": null, "dimensions_of_bonding": 3, "is_polar": false, "nearest_neighbours_Å": {"P–S": 2.06, "Yb–S": 2.77}, "neighbours": {"Yb": "6 S (4 at 2.77 and 2 at 2.78 Å) [YbS₆ octahedron, angles 76 to 104°]", "P": "4 S (3 at 2.06 and 1 at 2.13 Å)", "S1": "1 P at 2.13 Å and 3 Yb at 2.78 Å", "S2": "1 P at 2.06 Å and 2 Yb at 2.77 Å"}, "lowest_mixture_of_other_formulas": [{"formula": "YbPS3", "space_group": "P2_1/c", "share_of_atoms": 0.513, "formation_energy_eV_per_atom": -1.239, "structure_is_by_analogy": true}, {"formula": "YbPS4", "space_group": "I4_1/acd", "share_of_atoms": 0.308, "formation_energy_eV_per_atom": -1.072, "structure_is_from": "the Materials Project"}, {"formula": "Yb3S4", "space_group": "I-43d", "share_of_atoms": 0.179, "formation_energy_eV_per_atom": -2.28, "structure_is_by_analogy": true}], "energy_above_that_mixture_meV_per_atom": 101}, "notes_on_the_results": {"notes": ["Through its 6 S, Yb shares edges with 4 Yb and 2 P, and corners with 2 P. Through its 4 S, P shares edges with 3 Yb, and corners with 3 Yb.", "No moments survive from a start with parallel spins.", "Any gap is under 0.05 eV, as the valence and conduction bands touch or nearly do. r²SCAN puts ytterbium's filled 4f states too high, which often closes a gap. In that functional the crystal's electrons nearly fill whole bands, so the real one may well be a semiconductor.", "No value is given for the states at the Fermi level or the Sommerfeld coefficient, since the states vary too steeply with energy there for an average to describe them."]}, "run_times": {"relaxation_and_ground_state": ["The learned potential PET-MAD, first guess at the structure, which DFT may not use (13 atoms): 14 s on 4 vCPUs (AMD EPYC).", "r²SCAN+rVV10 single point, 2 runs (13 atoms): 19 s (150 k-points, light settings) and 40 s (36 k-points, spin-polarised) on 4 vCPUs (Intel Xeon).", "r²SCAN+rVV10 single point (13 atoms, 252 k-points): 10 s on 16 vCPUs (Intel Xeon).", "r²SCAN+rVV10 relaxation, 2 runs (13 atoms, 144 k-points): 16 s (2 steps) and 21 s (7 steps) on 16 vCPUs (Intel Xeon).", "r²SCAN+rVV10 single point (13 atoms, 150 k-points, spin-polarised, light settings): 18 s on 16 vCPUs (Intel Xeon).", "r²SCAN+rVV10 single point with band energies (13 atoms, 175 k-points, bands at 108 k-points): 19 s on 16 vCPUs (Intel Xeon).", "r²SCAN+rVV10 single point with density of states (13 atoms, 60 k-points, 480-point k-mesh for the density of states): 17 s on 16 vCPUs (Intel Xeon).", "r²SCAN+rVV10+SOC single point with density of states (13 atoms, 60 k-points, 480-point k-mesh for the density of states): 2.5 min on 16 vCPUs (Intel Xeon).", "Together these used 71 vCPU-minutes."]}}